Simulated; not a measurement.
{"formula": "BaLa2PtO5", "space_group": "P4/mbm", "property": "surface energy and band edges", "of": {"face": "(1 1 0)", "termination": "half a plane of Ba2O2, with La at 0.73 Å beneath it as cut"}, "method": {"name": "r²SCAN on a slab", "program": "dft", "known_error": "In our r²SCAN tests on ten faces, ionisation energies were 0.8 eV too low on average and up to 1.7 (MgO and ZnO), and seven faces' affinities 0.4 eV off on average and up to 1.2; the surface energy is untested."}, "notes": ["The band edges are the crystal's own, and leave out the face's states in the gap.", "The cut leaves half of one plane on each side, and a face that ends in a whole plane can have very different values.", "The slab is bare and stoichiometric. A learned potential (PET-OMat) chose its cut and starting positions, from which r²SCAN relaxed it, with its middle held. A reconstruction may have been missed.", "The remaining notes are on the crystal's structure and ground state.", "In our tests on compounds of Rh, Ir, Pd, Pt or Au with oxygen or a halogen, the gap in r²SCAN was typically 30 to 50% narrower than HSE06's, which may itself be too wide.", "With spin–orbit coupling a gap in r²SCAN is usually too narrow, so it needn't be nearer the real one than the gap without."], "structure": {"cell": {"a": 6.908, "c": 5.945}, "sites": [["Ba", "2a", 0, 0, 0], ["La", "4h", 0.1753, 0.6753, 0.5], ["Pt", "2d", 0, 0.5, 0], ["O", "2b", 0, 0, 0.5], ["O", "8k", 0.3586, 0.8586, 0.2464]], "relaxed_in": "r²SCAN", "starting_structure": "a measured one from the Crystallography Open Database", "slab": {"atoms": 180, "thickness_A": 24.4, "surface_cell": {"a": 9.77, "b": 11.89, "gamma": 90.0}}}, "values": {"surface_energy_J_per_m2": 1.24, "ionisation_energy_eV": 2.56, "electron_affinity_eV": -0.15, "filled_surface_states_above_valence_top_eV": 0.1, "tensile_surface_stress_averaged_over_directions_N_per_m": 0.6, "outer_atoms_move_out_from_slab_middle_A": {"Ba": {"least": -0.28, "greatest": 0.23}, "O": -0.03}}, "ground_state": {"method": "r²SCAN", "program": "dft", "energy_above_hull_meV_per_atom": 0, "magnetic_order": "none"}, "notes_on_the_results": {"notes": ["Relaxing doubles the face's cell.", "The slab's lowest empty level lies 0.8 eV below the crystal's conduction band. It isn't counted as a state of the face, since it is bound by under 0.7 eV, if at all, and so probably spreads into the vacuum.", "A calculation of the band edges in HSE06 failed.", "The cut breaks 13.8 Ba–O (3.04 Å) and 13.8 La–O (2.34 to 2.55 Å) bonds per nm², for the two new faces together.", "The values leave out spin–orbit coupling, which takes the crystal's gap from 2.71 to 2.57 eV, and can move both band edges.", "Another cut of this face gives 1.42 J/m²."]}, "run_times": {"this_property": ["The learned potential PET-OMat, first guess at the structure, which DFT may not use (18 atoms): 12 s on 4 vCPUs (AMD EPYC).", "The learned potential PET-OMat, screening and relaxations of candidate slabs, 3 runs (at most 128 atoms): from 94 s (1 face) to 5.9 min (13 faces) on 16 vCPUs (AMD EPYC), summing to 11 min.", "r²SCAN relaxation in a fixed cell, 10 runs (cell with vacuum): from 27 s (36 atoms, 9 k-points, 6 steps) to 4.5 min (180 atoms, 4 k-points, 6 steps) on 16 vCPUs (AMD EPYC), summing to 17 min.", "r²SCAN single point, 10 runs (cell with vacuum): from 27 s (36 atoms, 25 k-points) to 4.8 min (180 atoms, 6 k-points) on 16 vCPUs (AMD EPYC), summing to 14 min.", "r²SCAN single point, 10 runs: from 15 s (18 atoms, 54 k-points) to 80 s (54 atoms, 6 k-points, cell with vacuum) on 4 vCPUs (AMD EPYC), summing to 6.7 min.", "r²SCAN single point with band energies, 5 runs (cell with vacuum): from 86 s (54 atoms, 12 k-points, bands at 22 k-points) to 10 min (180 atoms, 6 k-points, bands at 12 k-points) on 16 vCPUs (AMD EPYC), summing to 19 min.", "r²SCAN single point with band energies, 2 runs (18 atoms, 36 k-points, bands at 1 k-point): 9 s each on 4 vCPUs (AMD EPYC).", "HSE06 single point with band energies (18 atoms, 36 k-points, bands at 4 k-points): 28 s on 16 vCPUs (AMD EPYC).", "HSE06 single point, 4 runs (cell with vacuum): from 8.8 min (36 atoms, 6 k-points) to 88 min (54 atoms, 4 k-points) on 16 vCPUs (AMD EPYC), summing to 2.3 h.", "HSE06 single point, out of memory (108 atoms, 4 k-points, cell with vacuum): 53 s on 16 vCPUs (AMD EPYC).", "Together these used 54 vCPU-hours.", "These runs were for 5 cuts of its faces together."]}}